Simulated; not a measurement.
{"formula": "NaPr(SeO4)2", "space_group": "P-1", "property": "refractive index and optical absorption", "method": {"name": "r²SCAN by independent particles, moved to HSE06's gap, without excitons, local fields, phonons or spin–orbit coupling", "program": "our DFT code"}, "notes": ["The 4f electrons of Pr are held in the core, so every transition from or to them is missing, and the real crystal can absorb light below these onsets.", "The remaining notes are on the crystal's structure and ground state.", "Pr is calculated as trivalent, with its 4f electrons held in the core, so their moment and levels are left out. Its PAW file is pslibrary's, regenerated with an added f projector that was set by agreement with VASP.", "Pr's filled 4f level can really lie above the anions' bands, and narrow the gap greatly.", "The gap in r²SCAN is usually too narrow, unless a real 4f level lies inside it."], "structure": {"cell": {"a": 6.611, "b": 7.158, "c": 7.382, "alpha": 80.85, "beta": 82.91, "gamma": 89.58}, "sites": [["Na", "2i", 0.0723, 0.1915, 0.2171], ["Pr", "2i", 0.3566, 0.694, 0.3009], ["Se", "2i", 0.1339, 0.3146, 0.7162], ["Se", "2i", 0.4274, 0.7856, 0.7883], ["O", "2i", 0.0058, 0.8534, 0.3381], ["O", "2i", 0.0327, 0.5161, 0.2613], ["O", "2i", 0.2575, 0.2443, 0.8932], ["O", "2i", 0.2725, 0.7972, 0.9784], ["O", "2i", 0.2859, 0.7865, 0.6201], ["O", "2i", 0.3213, 0.3871, 0.5481], ["O", "2i", 0.4096, 0.0356, 0.2593], ["O", "2i", 0.4358, 0.4052, 0.1812]], "relaxed_in": "r²SCAN", "starting_structure": "a calculated one from the Materials Project"}, "values": {"refractive_index_at_long_wavelengths": 1.73, "electronic_permittivity": 2.99, "refractive_index_at_589_nm": 1.75, "refractive_index_at_589_nm_by_polarisation": {"at 21° from c": 1.73, "at 7° from b": 1.73, "at 15° from a": 1.79}, "birefringence_at_long_wavelengths": 0.057, "birefringence_at_589_nm": 0.059, "abbe_number": 53, "onset_of_direct_absorption_at_1_per_μm_eV": 6.35, "onset_above_band_gap_eV": 0.57, "onset_of_direct_absorption_at_10_per_μm_eV": 6.94, "direct_absorption_at_589_nm_per_μm": 0, "efficiency_of_an_ideal_solar_cell_0.5_μm_thick_by_direct_absorption_percent": 0.0}, "ground_state": {"method": "r²SCAN", "program": "our DFT code", "energy_above_hull_meV_per_atom": 0, "magnetic_order_without_4f_moments": "none"}, "notes_on_the_results": {"notes": ["Every transition is moved up by 1.31 eV, which makes the least direct gap 5.86 eV, as in HSE06. The band gap in HSE06 is 5.78 eV, and without phonons nothing is absorbed between the two.", "The transition across r²SCAN's least direct gap, at Γ, is forbidden or nearly so: its Kane energy 2|p|²/m is under 0.01 eV. The first transition at that point whose mean Kane energy is 1 eV or more lies 0.87 eV higher.", "Direct absorption that is under 1 per μm, but can still matter in a thick piece, begins at the least direct gap of 5.86 eV.", "Some polarisation reaches 1 per μm at 6.06 eV, and at 6.62 eV all of them do, a spread of 0.57 eV. The first polarisation lies nearly perpendicular to the ab plane and the last at 20° from a, 81° apart.", "Up to 13 eV, the mean ε₂, smoothed, has peaks of 3.7 at 9.1 eV, 3.5 at 10.6 eV and 4.1 at 12.0 eV.", "The onsets share the error of HSE06's gap. In our tests on crystals other than halides to which it gave 4 to 6 eV, HSE06 missed 14 measured band gaps by 0.4 eV on average, nearly always too narrow, and 28 edges of absorption by as much, either way."], "on_the_method": {"known_error": "We have no test with 4f electrons held in the core, and in our tests on 54 other crystals with direct gaps over 1.2 eV, it missed the refractive index measured below the gap by 3% on average."}}, "run_times": {"this_property": ["Our DFT code, HSE06 single point (24 atoms, 16 k-points): 80 s on 16 vCPUs (AMD EPYC).", "Our DFT code, r²SCAN single point with independent-particle optics, 2 runs (24 atoms, 54 k-points): 17 s (1 k-point for the optics, 56 empty bands) and 4.8 min (83 empty bands) on 16 vCPUs (AMD EPYC).", "Together these used 1.7 vCPU-hours."]}}